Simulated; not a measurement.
{"formula": "Pb2O(SeO4)", "space_group": "C2/m", "property": "lattice thermal conductivity", "of": {"temperature_K": 600}, "method": {"name": "the phonons' Boltzmann equation with three-phonon, four-phonon and isotope scattering, and wave-like tunnelling between branches, on forces from r²SCAN", "program": "The DFT code, phono3py 4.13 and FourPhonon 1.3, with our own scripts for the force constants", "known_error": "In our tests near 300 K, some in PBEsol, crystals that were too anharmonic for this method or had imaginary modes came out at 0.3 to 4 times the measured value."}, "notes": ["The crystal is taken as perfectly ordered, and any mixing of its elements on one kind of site, as in a solid solution, would usually lower the conductivity, and greatly if their masses differ widely.", "An element's sites are numbered in the order in which the structure lists them.", "Wavevectors q are in the reciprocal axes of the conventional cell.", "The vibrations are calculated without spin–orbit coupling, which can shift them with such heavy atoms.", "The remaining notes are on the crystal's structure and ground state.", "The gap in r²SCAN is typically 20 to 30% too narrow, by our tests."], "caution": "Some of these results are doubtful; see the notes after them.", "structure": {"cell": {"a": 14.093, "b": 5.75, "c": 7.21, "beta": 114.62}, "sites": [["Pb", "4i", 0.0186, 0, 0.2633], ["Pb", "4i", 0.3579, 0, 0.8894], ["Se", "4i", 0.3325, 0, 0.3405], ["O", "4g", 0, 0.2465, 0], ["O", "4i", 0.2091, 0, 0.3058], ["O", "4i", 0.4092, 0, 0.5871], ["O", "8j", 0.1458, 0.2686, 0.7718]], "relaxed_in": "r²SCAN", "starting_structure": "a calculated one from the Open Quantum Materials Database"}, "values": {"conductivity_W_per_m_K": null}, "ground_state": {"method": "r²SCAN", "program": "dft", "energy_above_hull_meV_per_atom": 0, "magnetic_order": "none"}, "notes_on_the_results": {"notes": ["The conductivity isn't settled, since at 600 K the calculated widths of its phonons are on average 48.3% of their frequencies, counting none as over 100%, and we trust this perturbation theory only up to 8%. Without four-phonon scattering, whose calculated rates are unsure once they are so high, the mean width would be 14.6%. The fitted force constants give no imaginary phonon.", "The solution itself came to 0.76 W/(m K), as a mean over directions. That and the figures below may be far off, and count as no values. In our tests, crystals that were too anharmonic mostly came out at 0.4 to 0.9 times their measured conductivities, but CuI at 4 times. The force constants were fitted to the forces in 86 randomly displaced supercells, with Born charges found by perturbation theory with r²SCAN.", "By direction, the solution came to 0.66 W/(m K) along a, 0.86 along b and 0.77 along c, and its principal values are 0.64, 0.77 and 0.86. The lowest lies 1° from the normal to b and c.", "The heat capacity is 2.32 MJ/(m³ K). In displacements as large as classical thermal motion's, the cubic forces are 22% of the harmonic ones. The strongest bonds set that figure, which says little of a loosely held atom. Over all the modes, most of which carry little heat, the phonons' widths are on average 48.3% of their frequencies, and would be 14.6% without four-phonon scattering. Four-phonon collisions make 48% of the scattering of those that carry the heat.", "Half of the heat is carried by phonons below 135 cm⁻¹, and nine tenths below 439, in a spectrum that reaches 889 and whose widest gap runs from 482 to 821. Half is carried by free paths of over 0.27 nm, in modes that hold 4.2% of the heat capacity. Half is carried by phonons that are faster than 1.6 km/s, and half by those that live longer than 0.19 ps. These medians follow whichever modes still carry the heat, so more scattering can raise them.", "By frequency, in steps of 50 cm⁻¹ from zero, the shares of the heat are 41, 6, 5, 1, 0, 4, 14, 10, 13 and 5%, with 1% above 500. By branch, counted from the lowest at each wavevector, the first 6 carry 11, 16, 13, 1, 1 and 1%, and the other 42 together 57%.", "These are the 8 modes with the largest shares of the heat on this mesh of 378 wavevectors, each with its number of equivalent wavevectors, its frequency, speed and lifetime, and their joint share: branch 3 at q = (1/3, 0, 0), ×2, 28 cm⁻¹, 2.9 km/s, 1.4 ps, 2.4%; branch 3 at q = (0, 0, 1/7), ×2, 23 cm⁻¹, 3.0 km/s, 1.4 ps, 2.1%; branch 3 at q = (1/3, 0, −1/7), ×2, 25 cm⁻¹, 2.8 km/s, 1.2 ps, 2.0%; branch 2 at q = (0, 0, 1/7), ×2, 12 cm⁻¹, 2.1 km/s, 2.5 ps, 1.8%; branch 3 at q = (0, 1/9, 0), ×2, 21 cm⁻¹, 3.1 km/s, 1.1 ps, 1.7%; branch 2 at q = (2/3, 1/9, −1/7), ×4, 27 cm⁻¹, 2.2 km/s, 0.91 ps, 1.1%; branch 3 at q = (1/3, 1/9, −1/7), ×4, 29 cm⁻¹, 2.2 km/s, 0.65 ps, 1.0%; branch 3 at q = (0, 1/9, 1/7), ×4, 24 cm⁻¹, 2.0 km/s, 0.76 ps, 0.9%. The modes nearest Γ also stand for the longer waves that the mesh misses, so their shares, and those of the lowest frequencies, depend on the mesh. The four-phonon rates are sampled at random, so the lifetime and share of a mode that is scattered mostly that way can be far off.", "It would be 20% higher without four-phonon scattering, the same with one isotope of each element, and the same by relaxation times. Tunnelling between modes gives 89% of it, or 0.67 W/(m K), which is left out of the shares of the heat above. In grains of 100 nm, whose walls scatter every phonon, it is 0.75 W/(m K), or 99% as much. That includes 0.67 W/(m K) of tunnelling, which was calculated again with the walls' scattering added to the modes' widths. Of the heat in those grains, tunnelling aside, half is carried below 138 cm⁻¹ and nine tenths below 439, and the lowest three branches carry 39%. With tunnelling, the conductivity within such a grain is 0.66 W/(m K) along a, 0.86 along b and 0.77 along c. Tunnelling isn't calculated again for the mean values without four-phonon scattering and with one isotope of each element, but is held at 0.67 W/(m K).", "By the fitted force constants, the lowest optical mode at Γ is 41 cm⁻¹, with 89% of its kinetic energy on Pb (58% on Pb2 and 30% on Pb1); and the lowest mode of the waves that double the cell, at the zone-boundary point q = (1, 0, 0), is 16 cm⁻¹, moving the atoms mostly along b, with 94% of its kinetic energy on Pb (50% on Pb2 and 44% on Pb1). Under 40 cm⁻¹ the fit can be off by tens of cm⁻¹, and can hide a weak instability. A mode can be low because its atoms are heavy, so these shares needn't show which atom is held most loosely.", "At 600 K its phonons are strongly damped. Heat then also shifts their frequencies, which is left out, and can change the value by a third or more.", "A separate calculation of its harmonic spectrum, by frozen waves, found no imaginary mode at its own wavevectors."]}, "run_times": {"this_property": ["Drawing of randomly displaced supercells: 2 s on 4 vCPUs (AMD EPYC).", "r²SCAN single point, 74 runs: from 7 s (48 atoms, 2×2×2 k-mesh) to 25 s (48 atoms, 18 k-points) on 16 vCPUs (AMD EPYC), summing to 17 min.", "r²SCAN single point, 16 runs: from 14 s (48 atoms, 3 k-points) to 27 s (80 atoms, 2 k-points) on 4 vCPUs (AMD EPYC), summing to 5.5 min.", "r²SCAN DFPT permittivity and Born charges with their ground state (16 atoms, 48 k-points, further k-points of its own for the field's response): 19 s on 16 vCPUs (AMD EPYC).", "phono3py and FourPhonon, phonon Boltzmann transport with three-phonon scattering and randomly sampled four-phonon processes, after a fit of force constants to given forces (16 atoms, 378 three-phonon q-points): 3.0 min on 16 vCPUs (Intel Xeon).", "Together these used 5.8 vCPU-hours."]}}